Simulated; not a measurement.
{"formula": "YAuSe2", "space_group": "P-42_1m", "property": "Mössbauer parameters", "of": {"nucleus": "197Au"}, "method": {"name": "r²SCAN", "program": "dft", "known_error": "Those of linear gold(I) were 11 to 38% too small, and those of square-planar gold(III) up to 1.9 mm/s off, most of all where the measured one is near zero."}, "notes": ["Spin–orbit coupling is left out, which can move the gradients at and beside Au. In our tests it moved some heavy elements' by next to nothing, and Bi's in Bi₂Se₃ by over half.", "The line was fitted to shifts from −1.47 to +2.45 mm/s, so one outside that range may be further off."], "caution": "The crystal's structure or ground state is in some doubt; see the notes after the results.", "structure": {"cell": {"a": 6.564, "c": 4.478}, "sites": [["Y", "2c", 0, 0.5, 0.1902], ["Au", "2a", 0, 0, 0], ["Se", "4e", 0.2003, 0.7003, 0.7112]], "relaxed_in": "r²SCAN", "starting_structure": "a calculated one from the Alexandria database"}, "values": {"sites": {"Au": {"isomer_shift_mm_per_s": null, "quadrupole_splitting_mm_per_s": 1.05, "Vzz_1e21_V_per_m2": 9.87, "asymmetry": 0, "Vzz_axis": "along c"}}}, "ground_state": {"method": "r²SCAN", "program": "dft", "energy_above_hull_meV_per_atom": 93, "magnetic_order": "none"}, "notes_on_the_results": {"notes": ["The parameters are for atoms at rest. Velocities are for the γ ray of 77.3 keV. The splitting has the sign of eQVzz, for the ground level's tabulated quadrupole moment Q of +547 mb (Stone, IAEA, INDC(NDS)-0833, 2021).", "At Au the isomer shift comes out as −1.68 mm/s.", "By Löwdin's projections in the DFT code, Au's d orbitals hold 9.77 electrons, and dxy + dx²−y² − (dxz + dyz)/2 − dz² is −0.03, with z along the axis of Vzz. These counts move charge from anions to cations, so they compare only between sites with like neighbours, and to about 0.03 electron. A positive imbalance makes Vzz more positive, but uneven p orbitals, which aren't counted, often outweigh it.", "The isomer shift is against a source in Pt, from the density at the nucleus by a straight line that is fitted to the measured shifts of 12 sites. It misses those by nearly a fifth of their range, so the shift isn't given as a value.", "The remaining notes are on the crystal's structure and ground state.", "Another structure of this formula, one built by analogy with a form of YAgSe₂, in space group Pnma, lies 37 meV per atom below the crystal.", "At its size, the gap in r²SCAN is typically 20 to 40% too narrow, by our tests, and can be under half the real one."]}, "run_times": {"this_property": ["r²SCAN single point with electric field gradients (8 atoms, 192 k-points): 32 s on 4 vCPUs (Intel Xeon).", "r²SCAN single point (8 atoms, 192 k-points): 21 s on 4 vCPUs (AMD EPYC).", "Together these used 3.5 vCPU-minutes."]}}